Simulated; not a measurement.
{"formula": "K3Y3USe8", "space_group": "R-3m", "property": "effective masses", "method": {"name": "r²SCAN+rVV10 without spin–orbit coupling or phonons, as the bare bands' conductivity masses, averaged over each edge's carriers at 300 K", "program": "The DFT code and BoltzTraP2 26.3.1"}, "notes": ["A carrier's mass is the harmonic mean over directions.", "The distance to the next band is the least at one k-point, among the states within 0.1 eV of the edge.", "The masses are averaged over magnetic domains.", "The moments are held in their order, which a real crystal may have lost at 300 K. Another order, even of nearly the same energy, can halve or double a heavy mass.", "Values are capped at 50 mₑ. A heavier mass is only rough, and the interpolation's noise can make it far too light.", "In reality an actinide's 5f bands are much changed by spin–orbit coupling and by correlation, which are left out, so the figures for any edge that is made of them are only a rough guide.", "The remaining notes are on the crystal's structure and ground state.", "A partly filled 5f shell has several states in r²SCAN, and a calculation can end in one that is up to 0.1 eV per atom above the lowest, with another gap and another ranking of the magnetic orders.", "The ground state's moments on uranium are the spins alone, without the orbital moments that spin–orbit coupling brings. The real moments on uranium, and their order, may be quite different, or they may vanish.", "r²SCAN puts the filled 5f levels of uranium too high and the empty ones too low, so the real gap may be much wider than r²SCAN's.", "With spin–orbit coupling a gap in r²SCAN+rVV10 is usually too narrow, so it needn't be nearer the real one than the gap without.", "r²SCAN+rVV10 can choose the wrong magnetic order, or give one to a crystal that really has none."], "caution": "Some of these results are doubtful; see the notes after them.", "values": {"electron_mass_mₑ": 9.6, "electron_masses_by_direction_mₑ": {"in the ab plane": 6.4, "along c": "over 50"}, "electron_density_of_states_mass_mₑ": 7.8, "effective_density_of_conduction_states_at_300_K_per_cm3": 5.5e+20, "distance_to_the_next_conduction_band_of_its_spin_eV": 0.06, "hole_mass_mₑ": 13, "hole_masses_by_direction_mₑ": {"in the ab plane": 8.8, "along c": "over 50"}, "hole_density_of_states_mass_mₑ": 9.4, "effective_density_of_valence_states_at_300_K_per_cm3": 7.2e+20, "distance_to_the_next_valence_band_of_its_spin_eV": 0.01}, "structure": {"cell": {"a": 8.32, "c": 22.881}, "sites": [["K", "9d", 0.5, 0, 0.5], ["Y", "9e", 0.5, 0, 0], ["U", "3a", 0, 0, 0], ["Se", "6c", 0, 0, 0.2643], ["Se", "18h", 0.166, 0.834, 0.0682]], "relaxed_in": "r²SCAN+rVV10", "starting_structure": "a calculated one from the Alexandria database"}, "ground_state": {"method": "r²SCAN+rVV10", "program": "dft", "energy_above_hull_meV_per_atom": 9, "magnetic_order": "antiferromagnetic"}, "notes_on_the_results": {"notes": ["Electrons: 6.39 mₑ in the ab plane and over 1800 along c, with a harmonic mean of 9.57. Their density-of-states mass, with all bands and valleys, is 7.83 mₑ. At the edge's own wavevector, the next band of its spin lies 0.21 eV higher. Among the states within 0.1 eV of the edge, that vertical distance falls to about 0.06 eV.", "Holes: 8.75 mₑ in the ab plane and 170 along c, with a harmonic mean of 12.8. Their density-of-states mass, with all bands and valleys, is 9.36 mₑ. At the edge's own wavevector, the next band of its spin lies 0.02 eV lower. Among the states within 0.1 eV of the edge, that vertical distance falls to about 0.01 eV.", "The gap of these bands, 0.92 eV, is well under HSE06's, 2.55, so their edges may be other states than the real ones, or have other shapes.", "The magnetic cell is twice as large as the crystal's primitive cell. That folds the bands, so the next band can be the same one, brought from another wavevector.", "The remaining notes are on the crystal's structure and ground state.", "A distortion to a lower symmetry strains the crystal by up to 0.2%, which is averaged out in the structure that is given.", "The ground state's band edges weren't searched for again with spin–orbit coupling, so its gap with that may be too wide."], "on_the_method": {"known_error": "We have no test on magnets or on bands as narrow as its electrons' and holes', whose masses depend strongly on the functional, and whose real carriers often hop as small polarons."}}, "run_times": {"this_property": ["r²SCAN+rVV10 single point with band energies, 4 runs (30 atoms, 48 k-points, spin-polarised): from 5.8 min (bands at 38 k-points) to 11 min (bands at 320 k-points) on 16 vCPUs (Intel Xeon), summing to 35 min.", "BoltzTraP2, band interpolation and Boltzmann transport (30 atoms, 10 bands, 244 irreducible k-points): 2 s on 4 vCPUs (AMD EPYC).", "Together these used 9.3 vCPU-hours."]}}